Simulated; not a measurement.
{"formula": "Ti2Ru3As2", "space_group": "R3m", "property": "point defect", "of": {"defect": "interstitial H"}, "method": {"name": "DD-RSH-CAM supercell at one k-point, with the atoms held where r²SCAN left them after a search in PBEsol, and corrected for its size", "program": "VASP 6.6.1, with our DFT code for the band gap and the permittivities, and pydefect 0.10.1 for the correction", "known_error": "Hydrogen's levels were 0.13 eV from measured ones on average in eight semiconductors."}, "notes": ["Charges from +1 to −1 were calculated, in a supercell of 77 atoms whose images lie 11.1 Å apart. There, at one mean-value k-point, away from Γ, VASP relaxed 14 defect structures with PBEsol, and then, with r²SCAN, the best at each charge that the defect held. A relaxation stops, often at its first step in the second functional, once it is predicted to gain under 4 meV more in the first or 8 meV in the second, and that gain is counted. One that runs out of steps may have up to 50 meV left. The size correction (after Kumagai and Oba) uses a static permittivity of 49 to 54 by axis.", "VASP then ran DD-RSH-CAM on three of the defect's structures and on the perfect cell, with the atoms held. Those are the states that were stable in r²SCAN or might become so, and the hybrid hasn't tested any other charge. The valence-band top is the perfect cell's highest level, moved by r²SCAN's step from its k-point to the true top, and the gap of 0.6 eV is DD-RSH-CAM's by our DFT code. DD-RSH-CAM's share of exact exchange falls from 100% at short range to 4% at long range, which is the inverse of the crystal's electronic permittivity, and is half way between at 0.3 Å. Where a band edge is made of d levels whose shell isn't full, DD-RSH-CAM's gap can be far too wide: by 1 to 3 eV in the monoxides from MnO to NiO (Liu et al., 2020, J. Phys.: Condens. Matter 32, 015502). In our tests it is 0.7 eV too wide in TiO₂, whose shell is empty, and in LiCoO₂, whose cobalt has no moment, it is 6.5 eV where HSE06 gives 4.2.", "Only its likeliest places were calculated, so a lower one may have been missed. Only the nearest neighbours are listed, so longer bonds may be left out."], "caution": "Some of these results are doubtful; see the notes after them.", "values": {"host_band_gap_eV": 0.57, "stable_charges": [1, -1], "further_charges_may_be_stable": true, "transition_levels": [{"charges": "+1/-1", "above_valence_band_eV": 0.52, "below_conduction_band_eV": 0.04}]}, "structure": {"cell": {"a": 4.211, "c": 20.565}, "sites": [["Ti", "3a", 0, 0, 0], ["Ti", "3a", 0, 0, 0.4889], ["Ru", "3a", 0, 0, 0.1227], ["Ru", "3a", 0, 0, 0.6173], ["Ru", "3a", 0, 0, 0.8719], ["As", "3a", 0, 0, 0.2523], ["As", "3a", 0, 0, 0.7403]], "relaxed_in": "r²SCAN", "starting_structure": "a calculated one from the Open Quantum Materials Database"}, "ground_state": {"method": "r²SCAN", "program": "our DFT code", "energy_above_hull_meV_per_atom": 29, "magnetic_order": "none"}, "notes_on_the_results": {"notes": ["As the Fermi level rises through the gap, the defect's charge goes from +1 to −1. (+1/−1) lies 0.52 eV above the valence-band top and 0.04 eV below the conduction-band bottom. It takes more than one electron at once, but there the charge 0 lies 0.04 eV higher by a hydrogen-like estimate, so near that a negative U isn't shown.", "Counting from the valence-band top, the study from r²SCAN's energies, in HSE06's gap of 0.9 eV, has (+1/−1) at 0.57 eV. That puts (+1/−1) 0.32 eV below HSE06's conduction-band bottom.", "At a charge of +1, it has 1 Ru at 1.66 Å and 1 Ti at 2.01 Å. At a charge of −1, it has 1 Ti at 1.85 Å.", "The level (+1/−1) lies so near the conduction-band bottom that the charge −1 may not be stable.", "The remaining notes are on the crystal's structure and ground state.", "At its size, the gap in r²SCAN is typically 20 to 40% too narrow, by our tests, and can be under half the real one."]}, "run_times": {"this_property": ["Our DFT code, r²SCAN DFPT permittivity and Born charges with their ground state (7 atoms, 392 k-points, further k-points of its own for the field's response): 19 s on 16 vCPUs (AMD EPYC).", "Our DFT code, RPA@r²SCAN dielectric matrix at one q-point with its ground state (7 atoms, 4 k-points, 945 empty bands, 150 eV screening cutoff): 10 s on 16 vCPUs (Intel Xeon).", "Our DFT code, DD-RSH-CAM single point (7 atoms, 196 k-points): 52 s on 16 vCPUs (Intel Xeon).", "Our DFT code, DD-RSH-CAM's screened stand-in single point with band energies (7 atoms, 196 k-points, bands at 2 k-points): 80 s on 16 vCPUs (Intel Xeon).", "Our DFT code, r²SCAN single point (7 atoms, 108 k-points): 7 s on 4 vCPUs (Intel Xeon).", "Our DFT code, HSE06 single point with band energies (7 atoms, 196 k-points, bands at 2 k-points): 60 s on 16 vCPUs (Intel Xeon).", "Our DFT code, r²SCAN single point with band energies (7 atoms, 196 k-points, bands at 4 k-points): 10 s on 4 vCPUs (Intel Xeon).", "Our DFT code, r²SCAN DFPT Γ-point phonons, permittivity and Born charges with their ground state (7 atoms, 392 k-points, further k-points of its own for the field's response): 32 s on 16 vCPUs (AMD EPYC).", "pydefect, finite-size charge corrections, 16 runs: 2 to 3 s each on 4 vCPUs (AMD EPYC), summing to 41 s.", "Its runs, timed or not, include those on the perfect crystal, and the semilocal search for the defect's structures."]}}